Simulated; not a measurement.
{"formula": "Zr2FeIr", "space_group": "P4/mmm", "property": "relaxed structure and formation energy", "method": {"name": "r²SCAN", "program": "dft", "known_error": "On magnetic metals in our tests, it missed measured formation enthalpies by 0.08 eV per atom and volumes by 2% on average. Its competing phases and elements may have used any of our builds. Put on one zero, their energies agreed within 0.13 meV per atom in nine of ten, but about one magnetic run in fifty ended in another state."}, "notes": ["A learned potential took the relaxation's first steps, and DFT finished it. No distortion of lower symmetry was looked for, except any that an order of spins or orbitals brings, so the crystal may be unstable against one.", "The values with spin–orbit coupling rest on a further run, with no atom moved and the spins started along c. All the others leave it out.", "The hull is built from a list of measured and predicted phases of these elements, in the same method. Most of those were relaxed by a learned potential and then loosely by DFT, which in a few left the potential's cell as it was.", "In our tests the cohesive energies of 22 transition metals missed by 0.4 eV per atom on average, and a compound carries its elements' errors in proportion.", "The states at the Fermi level are averaged over about 0.1 eV.", "The formation energy is relative to ω-Zr (lower in r²SCAN than its usual form), ferromagnetic bcc Fe and fcc Ir.", "r²SCAN puts the magnetic metals Cr, Fe and Co too low in energy beside many of their compounds, so one that has been made can seem unstable, most of all where that element is among its competing phases. In our tests, the formation energies of CoSb, Co₂P, Zr₂Co, HfCo₂, FeGe, FeSi and Cr₃Si lay about 0.1 to 0.2 eV per atom above measured ones, but those of Pt's alloys with Cr or Fe (CrPt₃, FePt, FePt₃ and Fe₃Pt) lay about as far below.", "r²SCAN can give a metal moments that are too large, or that the real one lacks, and can choose the wrong order."], "values": {"formation_energy_eV_per_atom": -0.514, "energy_above_hull_meV_per_atom": 95, "cohesive_energy_eV_per_atom": 6.31, "band_gap_eV": 0.0, "states_at_fermi_level_per_eV_per_atom": 0.53, "unenhanced_sommerfeld_coefficient_mJ_per_K2_per_mol_of_atoms": 1.25, "density_g_per_cm3": 10.43, "volume_Å3_per_atom": 17.14, "magnetic_order": "ferromagnetic", "kind_of_order_is_decided_in_this_method": true, "net_moment_μB_per_formula_unit": 0.96, "formation_energy_with_spin_orbit_eV_per_atom": -0.509, "band_gap_with_spin_orbit_eV": 0.0, "states_at_fermi_level_with_spin_orbit_per_eV_per_atom": 0.56, "dimensions_of_bonding": 3, "is_polar": false, "nearest_neighbours_Å": {"Zr–Fe": 2.78, "Zr–Ir": 2.85}, "neighbours": {"Zr": "4 Fe at 2.78 Å, 4 Ir at 2.85 Å and 6 Zr (1 at 3.15, 4 at 3.24 and 1 at 3.37 Å)", "Fe": "8 Zr at 2.78 Å, 4 Fe at 3.24 Å and 2 Ir at 3.26 Å", "Ir": "8 Zr at 2.85 Å, 4 Ir at 3.24 Å and 2 Fe at 3.26 Å"}, "lowest_mixture_of_other_formulas": [{"formula": "Zr5Ir3", "space_group": "P6_122", "share_of_atoms": 0.5, "formation_energy_eV_per_atom": -0.825, "structure_is_from": "the Materials Project"}, {"formula": "ZrFe2", "space_group": "Fd-3m", "share_of_atoms": 0.375, "formation_energy_eV_per_atom": -0.199, "structure_is_from": "the Materials Project"}, {"formula": "ZrIr", "space_group": "Cmcm", "share_of_atoms": 0.125, "formation_energy_eV_per_atom": -0.972, "structure_is_from": "the Materials Project"}], "energy_above_that_mixture_meV_per_atom": 95}, "structure": {"cell": {"a": 3.242, "c": 6.521}, "sites": [["Zr", "2g", 0, 0, 0.2413], ["Fe", "1c", 0.5, 0.5, 0], ["Ir", "1d", 0.5, 0.5, 0.5]], "relaxed_in": "r²SCAN", "before_relaxation": {"source": "a calculated one from the Alexandria database", "space_group": "P4/mmm", "cell": {"a": 3.272, "c": 6.449}, "sites": [["Zr", "2g", 0, 0, 0.2425], ["Fe", "1c", 0.5, 0.5, 0], ["Ir", "1d", 0.5, 0.5, 0.5]]}}, "notes_on_the_results": {"notes": ["Another structure of this formula, one built by analogy with a form of Hf₂FeIr, in space group Fm-3m, lies 36 meV per atom below the crystal. That structure has a formation energy of −0.550 eV per atom and 17.3 Å³ per atom, and is listed with 4 atoms in its primitive cell. On its own mesh of k-points, that structure's gap is zero in r²SCAN."]}, "run_times": {"relaxation_and_ground_state": ["The learned potential PET-OMat, first guess at the structure, which DFT may not use (4 atoms): 8 s on 4 vCPUs (AMD EPYC).", "r²SCAN single point, 15 runs: from 4 s (4 atoms, 128 k-points, spin-polarised) to 48 s (16 atoms, 162 k-points, spin-polarised, light settings) on 4 vCPUs, summing to 5.1 min.", "r²SCAN single point, 3 runs (spin-polarised): from 13 s (16 atoms, 180 k-points, light settings) to 77 s (16 atoms, 800 k-points) on 16 vCPUs, summing to 1.8 min.", "r²SCAN relaxation (4 atoms, 512 k-points, spin-polarised, 5 steps): 17 s on 4 vCPUs (Intel Xeon).", "r²SCAN relaxation, 6 runs (spin-polarised): from 12 s (4 atoms, 3,072 k-points, 5 steps) to 33 s (8 atoms, 648 k-points, 4 steps) on 16 vCPUs, summing to 2.2 min.", "r²SCAN single point (4 atoms, 512 k-points, spin-polarised, light settings): 27 s on 4 vCPUs (Intel Xeon).", "r²SCAN single point with band energies (4 atoms, 3,200 k-points, bands at 269 k-points, spin-polarised): 17 s on 16 vCPUs (Intel Xeon).", "r²SCAN single point with density of states (4 atoms, 2,000 k-points, spin-polarised): 30 s on 4 vCPUs (Intel Xeon).", "r²SCAN+SOC single point with density of states (4 atoms, 2,000 k-points): 17 s on 16 vCPUs (AMD EPYC).", "Together these used 1.7 vCPU-hours."]}}